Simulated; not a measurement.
{"material": "amorphous Al₀.₉Zn₀.₁O₁.₄₅ on 4H-SiC", "family": "amorphous insulators on GaN and silicon carbide", "design": {"channel": "4H-SiC", "host": "Al", "guest": "Zn", "share": 0.1, "nitrogen": 0}, "what": "one periodic stack of amorphous Al₀.₉Zn₀.₁O₁.₄₅ and 4H-SiC(0001), with two interfaces", "formula": "Al44Zn5C120H24O83Si120", "method": "Quenched from the melt with the learned potential PET-MAD, and partly relaxed in r²SCAN with the channel's inner planes held. The barriers use this stack's line-up, HSE06 edges for the channel, and dielectric-dependent PBE0 edges for the vibrating glass. The channel is two mirrored halves, whose backs are capped with hydrogen and face each other across a gap.", "check_against_measurements": {"summary": "Barriers for holes were compared with 18 photoemission values from three groups, mostly of simple oxides on GaN. A change of insulator within one group's values was 0.63 eV off, against 1.03 eV for predicting no change, but among the metal oxides alone it was hardly better than predicting no change. Barriers for electrons failed the same check (1.6 eV off, no better than no change), and oxynitrides, the interface's own dipole and the other properties are unchecked.", "properties": {"barrier for holes": {"bar": "missed, with an error in a change of 0.63 eV, where 0.5 was allowed and predicting no change gives 1.03", "least_change_taken_as_resolved": "0.65 eV"}}, "failed": {"barrier for electrons": "an error in a change of 1.63 eV, against a bar of 0.50 and 1.60 for predicting no change"}}, "known_limit": "Against 12 measured cases on GaN and SiC, ten of this method's conduction edges were within about 0.8 eV, as often high as low. MgO's was about 3 eV too low, and that of an oxide of Al and Ti 1.5 eV too high. So a change in the barrier for electrons between insulators was no better than predicting none.", "caveats": ["By our own rule, a cell is partly crystallised if its cations' strongest Bragg peak is over half a perfect crystal's. Glassy ones have 0.15 to 0.4 of it, and some lie between.", "The hybrid's gaps of these glasses can miss those of real films by about 2 eV either way. Silica's is 9.9 eV against a measured 8.9 (Afanas'ev and Stesmans, 2000), and MgO's barriers on GaN are 2.3 eV for holes and 0.1 for electrons, against a measured 1.2 and 2.8 (Supardan and colleagues, 2019)."], "against_photoemission": "This very pair wasn't compared. In the check's Al₂O₃ on 4H-SiC, the insulator's conduction edge over the channel's valence edge is 0.82 eV below one group's measured value, and the barrier for holes is 0.71 eV above one group's measured value. This design may miss by another amount.", "quench_ps": 13.8, "partly_crystallised": false, "strongest_bragg_peak_of_the_cations": 0.258, "barriers_ev": {"electrons": 0.626, "holes": 3.057}, "r2scan_gap_at_one_k_point_ev": 3.055, "largest_force_left_ev_angstrom": 0.106, "structure_from_learned_potential": {"lattice_angstrom": [[9.228, 5.328, 0.0], [-9.228, 5.328, 0.0], [0.0, 0.0, 45.068]], "sites_fractional": [["Si", 0.005, 0.5038, 0.6081], ["Si", 0.1687, 0.8355, 0.6067], ["Si", 0.0006, 0.002, 0.6076], ["Si", 0.1707, 0.34, 0.6085], ["Si", 0.3356, 0.669, 0.6091], ["Si", 0.335, 0.1663, 0.6085], ["Si", 0.4989, 0.4973, 0.6075], ["Si", 0.6736, 0.8419, 0.6097], ["Si", 0.5031, 0.0047, 0.6102], ["Si", 0.6656, 0.3324, 0.6084], ["Si", 0.8336, 0.6708, 0.6083], ["Si", 0.8372, 0.1711, 0.6067], ["C", 0.17, 0.6697, 0.594], ["C", 0.3361, 0.0014, 0.5944], ["C", 0.1692, 0.17, 0.5953], ["C", 0.3362, 0.5037, 0.5939], ["C", 0.5033, 0.8375, 0.5961], ["C", 0.5006, 0.3326, 0.5937], ["C", 0.6661, 0.6693, 0.5952], ["C", 0.8363, 0.0042, 0.5935], ["C", 0.6684, 0.1682, 0.5943], ["C", 0.8342, 0.5018, 0.5956], ["C", 0.0015, 0.8353, 0.5937], ["C", 0.0031, 0.3369, 0.5938], ["Si", 0.1673, 0.6671, 0.5521], ["Si", 0.3342, 0.0003, 0.5523], ["Si", 0.1672, 0.1674, 0.5527], ["Si", 0.3338, 0.5008, 0.5522], ["Si", 0.5006, 0.8342, 0.5532], ["Si", 0.4999, 0.333, 0.5521], ["Si", 0.6663, 0.6673, 0.5527], ["Si", 0.8335, 0.0004, 0.552], ["Si", 0.6665, 0.1665, 0.5523], ["Si", 0.8333, 0.5002, 0.5527], ["Si", 0.0001, 0.8335, 0.552], ["Si", 0.0006, 0.3339, 0.552], ["C", 0.1667, 0.5, 0.5384], ["C", 0.3333, 0.8333, 0.5384], ["C", 0.1667, 1.0, 0.5384], ["C", 0.3333, 0.3333, 0.5384], ["C", 0.5, 0.6667, 0.5384], ["C", 0.5, 0.1667, 0.5384], ["C", 0.6667, 0.5, 0.5384], ["C", 0.8333, 0.8333, 0.5384], ["C", 0.6667, 1.0, 0.5384], ["C", 0.8333, 0.3333, 0.5384], ["C", 0.0, 0.6667, 0.5384], ["C", 0.0, 0.1667, 0.5384], ["Si", 0.1667, 0.5, 0.4963], ["Si", 0.3333, 0.8333, 0.4963], ["Si", 0.1667, 1.0, 0.4963], ["Si", 0.3333, 0.3333, 0.4963], ["Si", 0.5, 0.6667, 0.4963], ["Si", 0.5, 0.1667, 0.4963], ["Si", 0.6667, 0.5, 0.4963], ["Si", 0.8333, 0.8333, 0.4963], ["Si", 0.6667, 1.0, 0.4963], ["Si", 0.8333, 0.3333, 0.4963], ["Si", 0.0, 0.6667, 0.4963], ["Si", 0.0, 0.1667, 0.4963], ["C", 0.1667, 0.6667, 0.4823], ["C", 0.3333, 0.0, 0.4823], ["C", 0.1667, 0.1667, 0.4823], ["C", 0.3333, 0.5, 0.4823], ["C", 0.5, 0.8333, 0.4823], ["C", 0.5, 0.3333, 0.4823], ["C", 0.6667, 0.6667, 0.4823], ["C", 0.8333, 0.0, 0.4823], ["C", 0.6667, 0.1667, 0.4823], ["C", 0.8333, 0.5, 0.4823], ["C", 0.0, 0.8333, 0.4823], ["C", 0.0, 0.3333, 0.4823], ["Si", 0.1667, 0.6667, 0.4404], ["Si", 0.3333, 0.0, 0.4404], ["Si", 0.1667, 0.1667, 0.4404], ["Si", 0.3333, 0.5, 0.4404], ["Si", 0.5, 0.8333, 0.4404], ["Si", 0.5, 0.3333, 0.4404], ["Si", 0.6667, 0.6667, 0.4404], ["Si", 0.8333, 0.0, 0.4404], ["Si", 0.6667, 0.1667, 0.4404], ["Si", 0.8333, 0.5, 0.4404], ["Si", 0.0, 0.8333, 0.4404], ["Si", 0.0, 0.3333, 0.4404], ["C", 1.0, 0.5, 0.4266], ["C", 0.1667, 0.8333, 0.4266], ["C", 0.0, 0.0, 0.4266], ["C", 0.1667, 0.3333, 0.4266], ["C", 0.3333, 0.6667, 0.4266], ["C", 0.3333, 0.1667, 0.4266], ["C", 0.5, 0.5, 0.4266], ["C", 0.6667, 0.8333, 0.4266], ["C", 0.5, 1.0, 0.4266], ["C", 0.6667, 0.3333, 0.4266], ["C", 0.8333, 0.6667, 0.4266], ["C", 0.8333, 0.1667, 0.4266], ["Si", 1.0, 0.5, 0.3846], ["Si", 0.1667, 0.8333, 0.3846], ["Si", 0.0, 0.0, 0.3846], ["Si", 0.1667, 0.3333, 0.3846], ["Si", 0.3333, 0.6667, 0.3846], ["Si", 0.3333, 0.1667, 0.3846], ["Si", 0.5, 0.5, 0.3846], ["Si", 0.6667, 0.8333, 0.3846], ["Si", 0.5, 1.0, 0.3846], ["Si", 0.6667, 0.3333, 0.3846], ["Si", 0.8333, 0.6667, 0.3846], ["Si", 0.8333, 0.1667, 0.3846], ["C", 0.1667, 0.6667, 0.3706], ["C", 0.3333, 0.0, 0.3706], ["C", 0.1667, 0.1667, 0.3706], ["C", 0.3333, 0.5, 0.3706], ["C", 0.5, 0.8333, 0.3706], ["C", 0.5, 0.3333, 0.3706], ["C", 0.6667, 0.6667, 0.3706], ["C", 0.8333, 0.0, 0.3706], ["C", 0.6667, 0.1667, 0.3706], ["C", 0.8333, 0.5, 0.3706], ["C", 0.0, 0.8333, 0.3706], ["C", 0.0, 0.3333, 0.3706], ["H", 0.1667, 0.6667, 0.3469], ["H", 0.3333, 0.0, 0.3469], ["H", 0.1667, 0.1667, 0.3469], ["H", 0.3333, 0.5, 0.3469], ["H", 0.5, 0.8333, 0.3469], ["H", 0.5, 0.3333, 0.3469], ["H", 0.6667, 0.6667, 0.3469], ["H", 0.8333, 0.0, 0.3469], ["H", 0.6667, 0.1667, 0.3469], ["H", 0.8333, 0.5, 0.3469], ["H", 0.0, 0.8333, 0.3469], ["H", 0.0, 0.3333, 0.3469], ["Si", 0.0011, 0.5033, 0.9996], ["Si", 0.1665, 0.8353, 0.9993], ["Si", 0.9954, 0.9978, 0.0005], ["Si", 0.1673, 0.3363, 0.0015], ["Si", 0.3331, 0.6674, 0.9999], ["Si", 0.333, 0.1684, 0.9991], ["Si", 0.4989, 0.4997, 0.9994], ["Si", 0.6632, 0.8357, 0.9991], ["Si", 0.5007, 0.9989, 0.9997], ["Si", 0.6659, 0.3299, 0.9981], ["Si", 0.8326, 0.6675, 0.9984], ["Si", 0.8413, 0.1718, 0.0024], ["C", 0.1669, 0.6691, 0.0135], ["C", 0.3348, 0.0019, 0.0129], ["C", 0.1638, 0.166, 0.0134], ["C", 0.3332, 0.5009, 0.0143], ["C", 0.4993, 0.8337, 0.0141], ["C", 0.5012, 0.3334, 0.0134], ["C", 0.6659, 0.669, 0.0122], ["C", 0.8313, 0.9994, 0.0142], ["C", 0.669, 0.1661, 0.0135], ["C", 0.8315, 0.4998, 0.0124], ["C", 0.9991, 0.834, 0.014], ["C", 0.0032, 0.3385, 0.0152], ["Si", 0.1666, 0.6672, 0.0555], ["Si", 0.3336, 0.0004, 0.0554], ["Si", 0.1663, 0.1664, 0.0558], ["Si", 0.3333, 0.5002, 0.056], ["Si", 0.5, 0.8334, 0.0559], ["Si", 0.5006, 0.3334, 0.0553], ["Si", 0.6665, 0.6671, 0.0551], ["Si", 0.8326, 0.9992, 0.0562], ["Si", 0.6667, 0.1666, 0.0557], ["Si", 0.8327, 0.5, 0.0551], ["Si", 0.9998, 0.8333, 0.0557], ["Si", 0.0009, 0.3347, 0.0566], ["C", 0.1667, 0.5, 0.0697], ["C", 0.3333, 0.8333, 0.0697], ["C", 0.1667, 1.0, 0.0697], ["C", 0.3333, 0.3333, 0.0697], ["C", 0.5, 0.6667, 0.0697], ["C", 0.5, 0.1667, 0.0697], ["C", 0.6667, 0.5, 0.0697], ["C", 0.8333, 0.8333, 0.0697], ["C", 0.6667, 1.0, 0.0697], ["C", 0.8333, 0.3333, 0.0697], ["C", 0.0, 0.6667, 0.0697], ["C", 0.0, 0.1667, 0.0697], ["Si", 0.1667, 0.5, 0.1117], ["Si", 0.3333, 0.8333, 0.1117], ["Si", 0.1667, 1.0, 0.1117], ["Si", 0.3333, 0.3333, 0.1117], ["Si", 0.5, 0.6667, 0.1117], ["Si", 0.5, 0.1667, 0.1117], ["Si", 0.6667, 0.5, 0.1117], ["Si", 0.8333, 0.8333, 0.1117], ["Si", 0.6667, 1.0, 0.1117], ["Si", 0.8333, 0.3333, 0.1117], ["Si", 0.0, 0.6667, 0.1117], ["Si", 0.0, 0.1667, 0.1117], ["C", 0.1667, 0.6667, 0.1257], ["C", 0.3333, 0.0, 0.1257], ["C", 0.1667, 0.1667, 0.1257], ["C", 0.3333, 0.5, 0.1257], ["C", 0.5, 0.8333, 0.1257], ["C", 0.5, 0.3333, 0.1257], ["C", 0.6667, 0.6667, 0.1257], ["C", 0.8333, 0.0, 0.1257], ["C", 0.6667, 0.1667, 0.1257], ["C", 0.8333, 0.5, 0.1257], ["C", 0.0, 0.8333, 0.1257], ["C", 0.0, 0.3333, 0.1257], ["Si", 0.1667, 0.6667, 0.1676], ["Si", 0.3333, 0.0, 0.1676], ["Si", 0.1667, 0.1667, 0.1676], ["Si", 0.3333, 0.5, 0.1676], ["Si", 0.5, 0.8333, 0.1676], ["Si", 0.5, 0.3333, 0.1676], ["Si", 0.6667, 0.6667, 0.1676], ["Si", 0.8333, 0.0, 0.1676], ["Si", 0.6667, 0.1667, 0.1676], ["Si", 0.8333, 0.5, 0.1676], ["Si", 0.0, 0.8333, 0.1676], ["Si", 0.0, 0.3333, 0.1676], ["C", 1.0, 0.5, 0.1815], ["C", 0.1667, 0.8333, 0.1815], ["C", 0.0, 0.0, 0.1815], ["C", 0.1667, 0.3333, 0.1815], ["C", 0.3333, 0.6667, 0.1815], ["C", 0.3333, 0.1667, 0.1815], ["C", 0.5, 0.5, 0.1815], ["C", 0.6667, 0.8333, 0.1815], ["C", 0.5, 1.0, 0.1815], ["C", 0.6667, 0.3333, 0.1815], ["C", 0.8333, 0.6667, 0.1815], ["C", 0.8333, 0.1667, 0.1815], ["Si", 1.0, 0.5, 0.2235], ["Si", 0.1667, 0.8333, 0.2235], ["Si", 0.0, 0.0, 0.2235], ["Si", 0.1667, 0.3333, 0.2235], ["Si", 0.3333, 0.6667, 0.2235], ["Si", 0.3333, 0.1667, 0.2235], ["Si", 0.5, 0.5, 0.2235], ["Si", 0.6667, 0.8333, 0.2235], ["Si", 0.5, 1.0, 0.2235], ["Si", 0.6667, 0.3333, 0.2235], ["Si", 0.8333, 0.6667, 0.2235], ["Si", 0.8333, 0.1667, 0.2235], ["C", 0.1667, 0.6667, 0.2375], ["C", 0.3333, 0.0, 0.2375], ["C", 0.1667, 0.1667, 0.2375], ["C", 0.3333, 0.5, 0.2375], ["C", 0.5, 0.8333, 0.2375], ["C", 0.5, 0.3333, 0.2375], ["C", 0.6667, 0.6667, 0.2375], ["C", 0.8333, 0.0, 0.2375], ["C", 0.6667, 0.1667, 0.2375], ["C", 0.8333, 0.5, 0.2375], ["C", 0.0, 0.8333, 0.2375], ["C", 0.0, 0.3333, 0.2375], ["H", 0.1667, 0.6667, 0.2612], ["H", 0.3333, 0.0, 0.2612], ["H", 0.1667, 0.1667, 0.2612], ["H", 0.3333, 0.5, 0.2612], ["H", 0.5, 0.8333, 0.2612], ["H", 0.5, 0.3333, 0.2612], ["H", 0.6667, 0.6667, 0.2612], ["H", 0.8333, 0.0, 0.2612], ["H", 0.6667, 0.1667, 0.2612], ["H", 0.8333, 0.5, 0.2612], ["H", 0.0, 0.8333, 0.2612], ["H", 0.0, 0.3333, 0.2612], ["O", 0.115, 0.6314, 0.8836], ["O", 0.3439, 0.6766, 0.9642], ["O", 0.2866, 0.9397, 0.8703], ["O", 0.0597, 0.8002, 0.8441], ["O", 0.874, 0.8654, 0.6922], ["O", 0.8392, 0.3418, 0.6856], ["O", 0.9802, 0.3325, 0.9082], ["Al", 0.0206, 0.6407, 0.7599], ["Al", 0.599, 0.1531, 0.9394], ["O", 0.5445, 0.4212, 0.804], ["Al", 0.4598, 0.9936, 0.8864], ["O", 0.3177, 0.3373, 0.9107], ["Al", 0.5988, 0.8092, 0.8771], ["O", 0.7373, 0.9173, 0.7529], ["O", 0.3374, 0.0269, 0.7407], ["O", 0.8401, 0.1766, 0.6438], ["Al", 0.6615, 0.6212, 0.8561], ["O", 0.2825, 0.7239, 0.8253], ["O", 0.6678, 0.3011, 0.8367], ["Al", 0.1612, 0.6635, 0.6715], ["Al", 0.3419, 0.8435, 0.7303], ["Al", 0.836, 0.5017, 0.6967], ["Al", 0.4948, 0.3218, 0.6662], ["Al", 0.9997, 0.8323, 0.6645], ["O", 0.7005, 0.866, 0.6458], ["O", 0.882, 0.1813, 0.9659], ["O", 0.0386, 0.0276, 0.855], ["Al", 0.0207, 0.9168, 0.718], ["O", 0.1787, 0.3413, 0.7395], ["O", 0.3429, 0.6699, 0.7379], ["O", 0.6461, 0.3142, 0.6449], ["O", 0.6483, 0.4697, 0.6933], ["O", 0.3463, 0.3455, 0.6917], ["O", 0.1669, 0.8378, 0.644], ["Al", 0.1852, 0.8069, 0.8996], ["Al", 0.197, 0.004, 0.8419], ["Al", 0.4614, 0.8064, 0.9396], ["Al", 0.6656, 0.1634, 0.8128], ["Al", 0.8167, 0.4734, 0.8184], ["O", 0.7171, 0.0951, 0.9235], ["O", 0.662, 0.8623, 0.9618], ["O", 0.8975, 0.0264, 0.9089], ["Zn", 0.676, 0.6986, 0.6699], ["O", 0.0145, 0.1921, 0.6863], ["O", 0.4988, 0.7172, 0.9088], ["Al", 0.8577, 0.0208, 0.6702], ["Al", 0.5123, 0.488, 0.7148], ["O", 0.3603, 0.8598, 0.915], ["Al", 0.2009, 0.9433, 0.7676], ["O", 0.8463, 0.6843, 0.9624], ["O", 0.7611, 0.7872, 0.8777], ["O", 0.4849, 0.4737, 0.6439], ["O", 0.5266, 0.9201, 0.7345], ["Al", 0.393, 0.8484, 0.798], ["Al", 0.1688, 0.232, 0.7077], ["Al", 0.4902, 0.1913, 0.7308], ["O", 0.1472, 0.9692, 0.8021], ["O", 0.2272, 0.4668, 0.8606], ["O", 0.4796, 0.487, 0.9637], ["O", 0.4961, 0.6186, 0.6914], ["Zn", 0.3489, 0.5743, 0.826], ["O", 0.3244, 0.1814, 0.9632], ["O", 0.8843, 0.2024, 0.7466], ["O", 0.0241, 0.5076, 0.6441], ["Al", 0.9382, 0.0896, 0.8295], ["O", 0.4881, 0.0338, 0.8045], ["Al", 0.4702, 0.4536, 0.7738], ["O", 0.5073, 0.0239, 0.6468], ["O", 0.1528, 0.8408, 0.9633], ["O", 0.3255, 0.6595, 0.6456], ["Al", 0.5131, 0.3267, 0.8365], ["O", 0.0418, 0.8533, 0.9095], ["Al", 0.5371, 0.7634, 0.7477], ["O", 0.5439, 0.4445, 0.868], ["Al", 0.9377, 0.7802, 0.815], ["Al", 0.7102, 0.0571, 0.731], ["Al", 0.0342, 0.1912, 0.7592], ["O", 0.3267, 0.4848, 0.7867], ["O", 0.8532, 0.8899, 0.8107], ["O", 0.1684, 0.3396, 0.9633], ["O", 0.0065, 0.4888, 0.9638], ["O", 0.5562, 0.6026, 0.748], ["O", 0.6067, 0.9761, 0.8724], ["Al", 0.1246, 0.6774, 0.8451], ["Al", 0.8187, 0.013, 0.9451], ["O", 0.2491, 0.8017, 0.7694], ["Al", 0.8316, 0.3355, 0.752], ["O", 0.516, 0.159, 0.9056], ["O", 0.0429, 0.8139, 0.7461], ["O", 0.4682, 0.3395, 0.7431], ["O", 0.1509, 0.9771, 0.6886], ["Al", 0.016, 0.3502, 0.9468], ["O", 0.0386, 0.2081, 0.7986], ["O", 0.9281, 0.2163, 0.8581], ["O", 0.3463, 0.1613, 0.6452], ["O", 0.071, 0.5002, 0.7681], ["O", 0.8376, 0.6909, 0.6444], ["O", 0.8032, 0.3302, 0.7917], ["O", 0.7907, 0.6146, 0.8347], ["O", 0.9677, 0.9789, 0.9629], ["O", 0.9934, 0.6693, 0.6857], ["Al", 0.3297, 0.5126, 0.669], ["O", 0.9873, 0.4863, 0.8376], ["O", 0.2911, 0.8307, 0.6923], ["O", 0.5052, 0.9928, 0.9627], ["O", 0.0809, 0.0821, 0.7368], ["O", 0.6571, 0.2044, 0.7393], ["O", 0.5233, 0.7935, 0.7888], ["O", 0.7253, 0.0532, 0.6916], ["Al", 0.3305, 0.3368, 0.9485], ["Zn", 0.4131, 0.2534, 0.8907], ["Al", 0.3231, 0.9994, 0.6719], ["Al", 0.0108, 0.3517, 0.6693], ["Al", 0.2332, 0.5096, 0.7559], ["Al", 0.9445, 0.9175, 0.8862], ["O", 0.1668, 0.5062, 0.6883], ["Al", 0.8426, 0.1497, 0.8931], ["Al", 0.7158, 0.9077, 0.7919], ["O", 0.3475, 0.1832, 0.8475], ["O", 0.5343, 0.6797, 0.8479], ["Zn", 0.3771, 0.5174, 0.8904], ["O", 0.7591, 0.0626, 0.8139], ["O", 0.8771, 0.5065, 0.7361], ["O", 0.1757, 0.3629, 0.6444], ["O", 0.9358, 0.6353, 0.7935], ["Al", 0.6807, 0.1725, 0.6688], ["Al", 0.9996, 0.8348, 0.9486], ["O", 0.9881, 0.9876, 0.6438], ["Al", 0.053, 0.4227, 0.8722], ["O", 0.6605, 0.3031, 0.9623], ["O", 0.4847, 0.1671, 0.6907], ["Zn", 0.0151, 0.3766, 0.8048]]}, "structure_after_r2scan": {"lattice_angstrom": [[9.228, 5.328, 0.0], [-9.228, 5.328, 0.0], [0.0, 0.0, 45.068]], "sites_fractional": [["Si", 0.0038, 0.5013, 0.608], ["Si", 0.1675, 0.8329, 0.6067], ["Si", 0.9997, 0.9995, 0.6078], ["Si", 0.1694, 0.3373, 0.6083], ["Si", 0.3345, 0.6665, 0.609], ["Si", 0.3336, 0.1637, 0.6085], ["Si", 0.4973, 0.4947, 0.6076], ["Si", 0.6724, 0.8391, 0.6097], ["Si", 0.5018, 0.002, 0.61], ["Si", 0.6647, 0.3303, 0.6083], ["Si", 0.8325, 0.6681, 0.6083], ["Si", 0.8363, 0.1688, 0.6066], ["C", 0.169, 0.6676, 0.594], ["C", 0.3348, 0.9991, 0.5944], ["C", 0.168, 0.1677, 0.5953], ["C", 0.3353, 0.5015, 0.5939], ["C", 0.5023, 0.835, 0.5961], ["C", 0.4997, 0.3307, 0.5938], ["C", 0.6649, 0.6666, 0.5953], ["C", 0.8355, 0.002, 0.5936], ["C", 0.6676, 0.1662, 0.5943], ["C", 0.8334, 0.4998, 0.5956], ["C", 0.0007, 0.8331, 0.5938], ["C", 0.002, 0.3346, 0.5937], ["Si", 0.1672, 0.6667, 0.5522], ["Si", 0.3339, 0.9999, 0.5524], ["Si", 0.167, 0.167, 0.5527], ["Si", 0.3337, 0.5005, 0.5523], ["Si", 0.5005, 0.8337, 0.5532], ["Si", 0.4998, 0.3326, 0.5522], ["Si", 0.6659, 0.6667, 0.5528], ["Si", 0.8335, 0.0002, 0.5521], ["Si", 0.6664, 0.1662, 0.5524], ["Si", 0.8331, 0.4998, 0.5528], ["Si", 1.0, 0.8332, 0.5521], ["Si", 0.0004, 0.3335, 0.5521], ["C", 0.1667, 0.5, 0.5384], ["C", 0.3333, 0.8333, 0.5384], ["C", 0.1667, 1.0, 0.5384], ["C", 0.3333, 0.3333, 0.5384], ["C", 0.5, 0.6667, 0.5384], ["C", 0.5, 0.1667, 0.5384], ["C", 0.6667, 0.5, 0.5384], ["C", 0.8333, 0.8333, 0.5384], ["C", 0.6667, 1.0, 0.5384], ["C", 0.8333, 0.3333, 0.5384], ["C", 0.0, 0.6667, 0.5384], ["C", 0.0, 0.1667, 0.5384], ["Si", 0.1667, 0.5, 0.4963], ["Si", 0.3333, 0.8333, 0.4963], ["Si", 0.1667, 1.0, 0.4963], ["Si", 0.3333, 0.3333, 0.4963], ["Si", 0.5, 0.6667, 0.4963], ["Si", 0.5, 0.1667, 0.4963], ["Si", 0.6667, 0.5, 0.4963], ["Si", 0.8333, 0.8333, 0.4963], ["Si", 0.6667, 1.0, 0.4963], ["Si", 0.8333, 0.3333, 0.4963], ["Si", 0.0, 0.6667, 0.4963], ["Si", 0.0, 0.1667, 0.4963], ["C", 0.1667, 0.6667, 0.4823], ["C", 0.3333, 0.0, 0.4823], ["C", 0.1667, 0.1667, 0.4823], ["C", 0.3333, 0.5, 0.4823], ["C", 0.5, 0.8333, 0.4823], ["C", 0.5, 0.3333, 0.4823], ["C", 0.6667, 0.6667, 0.4823], ["C", 0.8333, 0.0, 0.4823], ["C", 0.6667, 0.1667, 0.4823], ["C", 0.8333, 0.5, 0.4823], ["C", 0.0, 0.8333, 0.4823], ["C", 0.0, 0.3333, 0.4823], ["Si", 0.1667, 0.6667, 0.4404], ["Si", 0.3333, 0.0, 0.4404], ["Si", 0.1667, 0.1667, 0.4404], ["Si", 0.3333, 0.5, 0.4404], ["Si", 0.5, 0.8333, 0.4404], ["Si", 0.5, 0.3333, 0.4404], ["Si", 0.6667, 0.6667, 0.4404], ["Si", 0.8333, 0.0, 0.4404], ["Si", 0.6667, 0.1667, 0.4404], ["Si", 0.8333, 0.5, 0.4404], ["Si", 0.0, 0.8333, 0.4404], ["Si", 0.0, 0.3333, 0.4404], ["C", 1.0, 0.5, 0.4266], ["C", 0.1667, 0.8333, 0.4266], ["C", 0.0, 0.0, 0.4266], ["C", 0.1667, 0.3333, 0.4266], ["C", 0.3333, 0.6667, 0.4266], ["C", 0.3333, 0.1667, 0.4266], ["C", 0.5, 0.5, 0.4266], ["C", 0.6667, 0.8333, 0.4266], ["C", 0.5, 1.0, 0.4266], ["C", 0.6667, 0.3333, 0.4266], ["C", 0.8333, 0.6667, 0.4266], ["C", 0.8333, 0.1667, 0.4266], ["Si", 1.0, 0.5, 0.3846], ["Si", 0.1667, 0.8333, 0.3846], ["Si", 0.0, 0.0, 0.3846], ["Si", 0.1667, 0.3333, 0.3846], ["Si", 0.3333, 0.6667, 0.3846], ["Si", 0.3333, 0.1667, 0.3846], ["Si", 0.5, 0.5, 0.3846], ["Si", 0.6667, 0.8333, 0.3846], ["Si", 0.5, 1.0, 0.3846], ["Si", 0.6667, 0.3333, 0.3846], ["Si", 0.8333, 0.6667, 0.3846], ["Si", 0.8333, 0.1667, 0.3846], ["C", 0.1667, 0.6667, 0.3706], ["C", 0.3333, 0.0, 0.3706], ["C", 0.1667, 0.1667, 0.3706], ["C", 0.3333, 0.5, 0.3706], ["C", 0.5, 0.8333, 0.3706], ["C", 0.5, 0.3333, 0.3706], ["C", 0.6667, 0.6667, 0.3706], ["C", 0.8333, 0.0, 0.3706], ["C", 0.6667, 0.1667, 0.3706], ["C", 0.8333, 0.5, 0.3706], ["C", 0.0, 0.8333, 0.3706], ["C", 0.0, 0.3333, 0.3706], ["H", 0.1667, 0.6667, 0.3469], ["H", 0.3333, 0.0, 0.3469], ["H", 0.1667, 0.1667, 0.3469], ["H", 0.3333, 0.5, 0.3469], ["H", 0.5, 0.8333, 0.3469], ["H", 0.5, 0.3333, 0.3469], ["H", 0.6667, 0.6667, 0.3469], ["H", 0.8333, 0.0, 0.3469], ["H", 0.6667, 0.1667, 0.3469], ["H", 0.8333, 0.5, 0.3469], ["H", 0.0, 0.8333, 0.3469], ["H", 0.0, 0.3333, 0.3469], ["Si", 0.9993, 0.5012, 0.9997], ["Si", 0.1647, 0.8332, 0.9993], ["Si", 0.9944, 0.9962, 0.0007], ["Si", 0.166, 0.3347, 0.0018], ["Si", 0.3311, 0.6653, 0.0001], ["Si", 0.3315, 0.1669, 0.9991], ["Si", 0.4976, 0.498, 0.9995], ["Si", 0.6621, 0.8338, 0.9992], ["Si", 0.4989, 0.9964, 0.9994], ["Si", 0.6634, 0.3269, 0.9978], ["Si", 0.8306, 0.6649, 0.9986], ["Si", 0.8392, 0.1693, 0.0023], ["C", 0.1652, 0.6673, 0.0135], ["C", 0.3335, 0.0003, 0.0126], ["C", 0.1627, 0.1645, 0.0135], ["C", 0.3322, 0.4996, 0.0145], ["C", 0.4978, 0.8319, 0.0141], ["C", 0.5001, 0.3317, 0.0134], ["C", 0.6647, 0.6672, 0.0123], ["C", 0.8304, 0.998, 0.0142], ["C", 0.6674, 0.1637, 0.0132], ["C", 0.8295, 0.4972, 0.0123], ["C", 0.9978, 0.8322, 0.0141], ["C", 0.0013, 0.3362, 0.0151], ["Si", 0.1662, 0.6669, 0.0555], ["Si", 0.3335, 0.0001, 0.0552], ["Si", 0.166, 0.166, 0.0558], ["Si", 0.3331, 0.5, 0.056], ["Si", 0.4997, 0.8331, 0.0558], ["Si", 0.5005, 0.333, 0.0553], ["Si", 0.6662, 0.6667, 0.0551], ["Si", 0.8324, 0.999, 0.0562], ["Si", 0.6665, 0.166, 0.0556], ["Si", 0.8322, 0.4994, 0.055], ["Si", 0.9996, 0.833, 0.0557], ["Si", 0.0005, 0.3343, 0.0565], ["C", 0.1667, 0.5, 0.0697], ["C", 0.3333, 0.8333, 0.0697], ["C", 0.1667, 1.0, 0.0697], ["C", 0.3333, 0.3333, 0.0697], ["C", 0.5, 0.6667, 0.0697], ["C", 0.5, 0.1667, 0.0697], ["C", 0.6667, 0.5, 0.0697], ["C", 0.8333, 0.8333, 0.0697], ["C", 0.6667, 1.0, 0.0697], ["C", 0.8333, 0.3333, 0.0697], ["C", 0.0, 0.6667, 0.0697], ["C", 0.0, 0.1667, 0.0697], ["Si", 0.1667, 0.5, 0.1117], ["Si", 0.3333, 0.8333, 0.1117], ["Si", 0.1667, 1.0, 0.1117], ["Si", 0.3333, 0.3333, 0.1117], ["Si", 0.5, 0.6667, 0.1117], ["Si", 0.5, 0.1667, 0.1117], ["Si", 0.6667, 0.5, 0.1117], ["Si", 0.8333, 0.8333, 0.1117], ["Si", 0.6667, 1.0, 0.1117], ["Si", 0.8333, 0.3333, 0.1117], ["Si", 0.0, 0.6667, 0.1117], ["Si", 0.0, 0.1667, 0.1117], ["C", 0.1667, 0.6667, 0.1257], ["C", 0.3333, 0.0, 0.1257], ["C", 0.1667, 0.1667, 0.1257], ["C", 0.3333, 0.5, 0.1257], ["C", 0.5, 0.8333, 0.1257], ["C", 0.5, 0.3333, 0.1257], ["C", 0.6667, 0.6667, 0.1257], ["C", 0.8333, 0.0, 0.1257], ["C", 0.6667, 0.1667, 0.1257], ["C", 0.8333, 0.5, 0.1257], ["C", 0.0, 0.8333, 0.1257], ["C", 0.0, 0.3333, 0.1257], ["Si", 0.1667, 0.6667, 0.1676], ["Si", 0.3333, 0.0, 0.1676], ["Si", 0.1667, 0.1667, 0.1676], ["Si", 0.3333, 0.5, 0.1676], ["Si", 0.5, 0.8333, 0.1676], ["Si", 0.5, 0.3333, 0.1676], ["Si", 0.6667, 0.6667, 0.1676], ["Si", 0.8333, 0.0, 0.1676], ["Si", 0.6667, 0.1667, 0.1676], ["Si", 0.8333, 0.5, 0.1676], ["Si", 0.0, 0.8333, 0.1676], ["Si", 0.0, 0.3333, 0.1676], ["C", 1.0, 0.5, 0.1815], ["C", 0.1667, 0.8333, 0.1815], ["C", 0.0, 0.0, 0.1815], ["C", 0.1667, 0.3333, 0.1815], ["C", 0.3333, 0.6667, 0.1815], ["C", 0.3333, 0.1667, 0.1815], ["C", 0.5, 0.5, 0.1815], ["C", 0.6667, 0.8333, 0.1815], ["C", 0.5, 1.0, 0.1815], ["C", 0.6667, 0.3333, 0.1815], ["C", 0.8333, 0.6667, 0.1815], ["C", 0.8333, 0.1667, 0.1815], ["Si", 1.0, 0.5, 0.2235], ["Si", 0.1667, 0.8333, 0.2235], ["Si", 0.0, 0.0, 0.2235], ["Si", 0.1667, 0.3333, 0.2235], ["Si", 0.3333, 0.6667, 0.2235], ["Si", 0.3333, 0.1667, 0.2235], ["Si", 0.5, 0.5, 0.2235], ["Si", 0.6667, 0.8333, 0.2235], ["Si", 0.5, 1.0, 0.2235], ["Si", 0.6667, 0.3333, 0.2235], ["Si", 0.8333, 0.6667, 0.2235], ["Si", 0.8333, 0.1667, 0.2235], ["C", 0.1667, 0.6667, 0.2375], ["C", 0.3333, 0.0, 0.2375], ["C", 0.1667, 0.1667, 0.2375], ["C", 0.3333, 0.5, 0.2375], ["C", 0.5, 0.8333, 0.2375], ["C", 0.5, 0.3333, 0.2375], ["C", 0.6667, 0.6667, 0.2375], ["C", 0.8333, 0.0, 0.2375], ["C", 0.6667, 0.1667, 0.2375], ["C", 0.8333, 0.5, 0.2375], ["C", 0.0, 0.8333, 0.2375], ["C", 0.0, 0.3333, 0.2375], ["H", 0.1667, 0.6667, 0.2612], ["H", 0.3333, 0.0, 0.2612], ["H", 0.1667, 0.1667, 0.2612], ["H", 0.3333, 0.5, 0.2612], ["H", 0.5, 0.8333, 0.2612], ["H", 0.5, 0.3333, 0.2612], ["H", 0.6667, 0.6667, 0.2612], ["H", 0.8333, 0.0, 0.2612], ["H", 0.6667, 0.1667, 0.2612], ["H", 0.8333, 0.5, 0.2612], ["H", 0.0, 0.8333, 0.2612], ["H", 0.0, 0.3333, 0.2612], ["O", 0.1012, 0.6228, 0.8825], ["O", 0.3389, 0.6718, 0.9644], ["O", 0.2672, 0.9193, 0.8695], ["O", 0.0614, 0.7951, 0.8364], ["O", 0.8723, 0.8583, 0.6924], ["O", 0.8367, 0.3352, 0.6853], ["O", 0.9846, 0.3333, 0.9086], ["Al", 0.0097, 0.6297, 0.76], ["Al", 0.5941, 0.1478, 0.9386], ["O", 0.5411, 0.4096, 0.8049], ["Al", 0.4426, 0.9801, 0.8857], ["O", 0.3127, 0.3364, 0.9112], ["Al", 0.5881, 0.7987, 0.8772], ["O", 0.7339, 0.9058, 0.7524], ["O", 0.3362, 0.0153, 0.7397], ["O", 0.8399, 0.1735, 0.6437], ["Al", 0.6545, 0.6053, 0.8589], ["O", 0.2832, 0.7126, 0.8256], ["O", 0.6636, 0.2855, 0.8372], ["Al", 0.1595, 0.657, 0.6713], ["Al", 0.3392, 0.8354, 0.7302], ["Al", 0.8331, 0.4939, 0.6965], ["Al", 0.4918, 0.3157, 0.6661], ["Al", 0.9979, 0.8265, 0.6646], ["O", 0.6993, 0.861, 0.6458], ["O", 0.8799, 0.178, 0.9656], ["O", 0.0299, 0.0156, 0.8544], ["Al", 0.0191, 0.9082, 0.7183], ["O", 0.1736, 0.3334, 0.7396], ["O", 0.3383, 0.6611, 0.7384], ["O", 0.6434, 0.31, 0.6448], ["O", 0.6455, 0.4628, 0.6933], ["O", 0.3435, 0.3376, 0.6921], ["O", 0.1652, 0.833, 0.644], ["Al", 0.1726, 0.7947, 0.8998], ["Al", 0.1931, 0.9989, 0.8394], ["Al", 0.4521, 0.8016, 0.9397], ["Al", 0.6634, 0.148, 0.8137], ["Al", 0.8068, 0.4542, 0.8188], ["O", 0.7158, 0.094, 0.9224], ["O", 0.6618, 0.8604, 0.9621], ["O", 0.8962, 0.0228, 0.909], ["Zn", 0.6742, 0.6936, 0.6701], ["O", 0.0122, 0.1864, 0.6861], ["O", 0.4924, 0.7117, 0.9096], ["Al", 0.8562, 0.0151, 0.6699], ["Al", 0.5083, 0.4788, 0.715], ["O", 0.3464, 0.8482, 0.9151], ["Al", 0.2057, 0.9406, 0.768], ["O", 0.8436, 0.6796, 0.9627], ["O", 0.754, 0.7796, 0.8781], ["O", 0.4798, 0.4688, 0.6441], ["O", 0.524, 0.9094, 0.734], ["Al", 0.3914, 0.8376, 0.7981], ["Al", 0.1651, 0.2255, 0.7077], ["Al", 0.4869, 0.1815, 0.7304], ["O", 0.1837, 0.0085, 0.8002], ["O", 0.2205, 0.4594, 0.861], ["O", 0.478, 0.4848, 0.964], ["O", 0.494, 0.6119, 0.692], ["Zn", 0.3447, 0.5604, 0.8262], ["O", 0.3218, 0.1802, 0.9633], ["O", 0.8801, 0.1911, 0.7469], ["O", 0.023, 0.5036, 0.6441], ["Al", 0.9362, 0.0845, 0.8298], ["O", 0.4884, 0.0221, 0.8046], ["Al", 0.4661, 0.4404, 0.7742], ["O", 0.5052, 0.019, 0.6467], ["O", 0.1496, 0.8377, 0.9633], ["O", 0.3236, 0.6549, 0.6455], ["Al", 0.5086, 0.3115, 0.8373], ["O", 0.0309, 0.8425, 0.9093], ["Al", 0.5328, 0.7526, 0.7472], ["O", 0.5436, 0.4272, 0.8693], ["Al", 0.9059, 0.745, 0.8151], ["Al", 0.707, 0.0464, 0.7306], ["Al", 0.0317, 0.1814, 0.7594], ["O", 0.3225, 0.4731, 0.787], ["O", 0.8455, 0.8686, 0.8093], ["O", 0.167, 0.3389, 0.9636], ["O", 0.0035, 0.4862, 0.9639], ["O", 0.5497, 0.5904, 0.7484], ["O", 0.581, 0.9552, 0.8708], ["Al", 0.1249, 0.675, 0.8439], ["Al", 0.8166, 0.0086, 0.9453], ["O", 0.2481, 0.7958, 0.7704], ["Al", 0.8256, 0.3229, 0.7521], ["O", 0.5006, 0.1437, 0.9058], ["O", 0.041, 0.8073, 0.7472], ["O", 0.4652, 0.3286, 0.7433], ["O", 0.1484, 0.9692, 0.6887], ["Al", 0.015, 0.3485, 0.9474], ["O", 0.0346, 0.2004, 0.7989], ["O", 0.924, 0.2107, 0.8585], ["O", 0.3441, 0.1567, 0.6452], ["O", 0.068, 0.4951, 0.7686], ["O", 0.8365, 0.6867, 0.6445], ["O", 0.7983, 0.3134, 0.792], ["O", 0.7841, 0.5948, 0.8379], ["O", 0.966, 0.9754, 0.963], ["O", 0.9907, 0.6621, 0.686], ["Al", 0.3286, 0.5079, 0.6687], ["O", 0.9848, 0.4803, 0.8366], ["O", 0.2894, 0.8231, 0.6921], ["O", 0.5025, 0.9875, 0.9622], ["O", 0.0777, 0.075, 0.7362], ["O", 0.6528, 0.193, 0.739], ["O", 0.5209, 0.782, 0.7885], ["O", 0.7232, 0.0464, 0.6912], ["Al", 0.3282, 0.336, 0.9489], ["Zn", 0.4042, 0.2465, 0.8917], ["Al", 0.3211, 0.9922, 0.6716], ["Al", 0.0088, 0.3457, 0.6689], ["Al", 0.2294, 0.5012, 0.7563], ["Al", 0.9374, 0.9111, 0.8862], ["O", 0.165, 0.5, 0.6881], ["Al", 0.8512, 0.1534, 0.8944], ["Al", 0.7129, 0.8946, 0.7914], ["O", 0.3441, 0.1714, 0.8497], ["O", 0.5233, 0.6574, 0.8503], ["Zn", 0.3672, 0.5147, 0.8912], ["O", 0.7573, 0.0469, 0.8147], ["O", 0.872, 0.4939, 0.7358], ["O", 0.1734, 0.3586, 0.6443], ["O", 0.9062, 0.6096, 0.7919], ["Al", 0.6785, 0.1665, 0.6685], ["Al", 0.9954, 0.8301, 0.9488], ["O", 0.9864, 0.9829, 0.644], ["Al", 0.0482, 0.421, 0.8718], ["O", 0.6545, 0.2964, 0.9621], ["O", 0.483, 0.161, 0.6904], ["Zn", 0.0134, 0.3699, 0.8043]]}, "definitions": "The barrier for holes is the channel's valence edge less the insulator's, and that for electrons is the insulator's conduction edge less the channel's. By our own rule, the glass's valence edge passes over one filled level for every 20 anions, which in oxides usually puts it 0.2 to 0.7 eV under the highest, and with nitrogen can put it further. Its conduction edge passes over up to as many empty levels that are spread over fewer than ten atoms.", "run_times": ["r²SCAN and HSE06 on the channel's crystal (8 atoms): 8 s on 16 vCPUs (Intel Xeon).", "melt, quench and vibrations of the glass with PET-MAD, 6 runs (125 atoms): 2,875 to 2,987 s each on 4 vCPUs (AMD EPYC).", "r²SCAN relaxation of the glass in the DFT code, 6 runs (125 atoms): 141 to 419 s each on 16 vCPUs (AMD EPYC, Intel Xeon).", "levels of the glass in the DFT code, once with HSE06 and twice with dielectric-dependent PBE0, 6 runs (125 atoms): 167 to 326 s each on 16 vCPUs (AMD EPYC, Intel Xeon).", "melt and quench of the insulator on the channel with PET-MAD, 10 runs (300 atoms): 976 to 2,185 s each on 16 vCPUs (AMD EPYC).", "r²SCAN relaxation of the stack in the DFT code, 10 runs (396 atoms): 149 to 284 s each on 16 vCPUs (AMD EPYC, Intel Xeon)."]}